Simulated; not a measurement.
{"material": "amorphous Tm₀.₅Zn₀.₅O₀.₉₁N₀.₂₃ on 4H-SiC", "family": "amorphous insulators on GaN and silicon carbide", "design": {"channel": "4H-SiC", "host": "Tm", "guest": "Zn", "share": 0.5, "nitrogen": 0.2}, "what": "band alignment of amorphous Tm₀.₅Zn₀.₅O₀.₉₁N₀.₂₃ on 4H-SiC(0001)", "method": "The line-up is the mean of 10 stacks in r²SCAN, and the insulator's edges are the median of 6 vibrating cells in dielectric-dependent PBE0. All were quenched with the learned potential PET-MAD. The channel's edges are HSE06's, with spin–orbit coupling. The code is our DFT code, but for the channel's lattice and spin–orbit shift and the permittivity, which are VASP's. The interfaces are abrupt, with no interlayer. A stack has a gap if r²SCAN gives it over 0.3 eV at its one k-point. The others are averaged in, and the barriers are unsound if they are the majority. The optical permittivity is from r²SCAN in VASP.", "check_against_measurements": {"summary": "Barriers for holes were compared with 18 photoemission values from three groups, mostly of simple oxides on GaN. A change of insulator within one group's values was 0.63 eV off, against 1.03 eV for predicting no change, but among the metal oxides alone it was hardly better than predicting no change. Barriers for electrons failed the same check (1.6 eV off, no better than no change), and oxynitrides, the interface's own dipole and the other properties are unchecked.", "properties": {"barrier for holes": {"bar": "missed, with an error in a change of 0.63 eV, where 0.5 was allowed and predicting no change gives 1.03", "least_change_taken_as_resolved": "0.65 eV"}}, "failed": {"barrier for electrons": "an error in a change of 1.63 eV, against a bar of 0.50 and 1.60 for predicting no change"}}, "known_limit": "Against 12 measured cases on GaN and SiC, ten of this method's conduction edges were within about 0.8 eV, as often high as low. MgO's was about 3 eV too low, and that of an oxide of Al and Ti 1.5 eV too high. So a change in the barrier for electrons between insulators was no better than predicting none. Where our DFT code holds a lanthanide's 4f shell in the core, it uses pslibrary's PAW files with an added f projector. That projector was set by agreement with VASP, so a repeat in VASP isn't wholly independent.", "caveats": ["The learned potential treated Tm as Lu. DFT has Tm with its 4f shell in the core, so the edges leave out any 4f levels.", "By our own rule, a cell is partly crystallised if its cations' strongest Bragg peak is over half a perfect crystal's. Glassy ones have 0.15 to 0.4 of it, and some lie between.", "The hybrid's gaps of these glasses can miss those of real films by about 2 eV either way. Silica's is 9.9 eV against a measured 8.9 (Afanas'ev and Stesmans, 2000), and MgO's barriers on GaN are 2.3 eV for holes and 0.1 for electrons, against a measured 1.2 and 2.8 (Supardan and colleagues, 2019)."], "percent_of_stacks_with_a_gap": 50.0, "channel_gap_ev": 3.137, "values": {"electron_barrier_ev": -0.886, "hole_barrier_ev": 1.068, "insulator_gap_ev": 3.319, "density_g_cm3": 7.734, "optical_permittivity": 4.471}, "standard_errors_of_sampling": {"electron_barrier_ev": 0.099, "hole_barrier_ev": 0.089, "insulator_gap_ev": 0.066, "density_g_cm3": 0.078, "optical_permittivity": 0.055}, "partly_crystallised_but_counted_with_the_rest": {"stacks": "0 of 10", "cells_of_the_glass": "0 of 6"}, "definitions": "The barrier for holes is the channel's valence edge less the insulator's, and that for electrons is the insulator's conduction edge less the channel's. By our own rule, the glass's valence edge passes over one filled level for every 20 anions, which in oxides usually puts it 0.2 to 0.7 eV under the highest, and with nitrogen can put it further. Its conduction edge passes over up to as many empty levels that are spread over fewer than ten atoms.", "run_times": ["r²SCAN and HSE06 on the channel's crystal in our DFT code (8 atoms): 8 s on 16 vCPUs (Intel Xeon).", "melt, quench and vibrations of the glass with PET-MAD, 6 runs (115 atoms): 1,995 to 2,146 s each on 4 vCPUs (AMD EPYC).", "r²SCAN relaxation of the glass in our DFT code, 6 runs (115 atoms): 164 to 689 s each on 16 vCPUs (AMD EPYC, Intel Xeon).", "levels of the glass in our DFT code, once with HSE06 and twice with dielectric-dependent PBE0, 6 runs (115 atoms): 320 to 669 s each on 16 vCPUs (AMD EPYC, Intel Xeon).", "melt and quench of the insulator on the channel with PET-MAD, 10 runs (290 atoms): 926 to 1,637 s each on 16 vCPUs (AMD EPYC).", "r²SCAN relaxation of the stack in our DFT code, 10 runs (386 atoms): 389 to 880 s each on 16 vCPUs (AMD EPYC, Intel Xeon)."]}